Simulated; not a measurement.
{"formula": "VRhPdZn", "space_group": "P4mm", "property": "plasma frequency and Fermi velocity", "method": {"name": "r²SCAN", "program": "The DFT code and BoltzTraP2 26.3.1", "known_error": "In our tests on 28 metals, its plasma frequencies missed the measured ones by 13% in the median and were mostly too high, most of all in the magnets Fe and FeSn, at 1.7 and 2.6 times the measured."}, "notes": ["BoltzTraP2 interpolated the bands from 1105 irreducible k-points. The sums over the Fermi surface are at 300 K, without spin–orbit coupling, averaged over magnetic domains. The plasma frequency is Drude's, unscreened. All electrons are taken to have one mean free path λ, which isn't calculated. Correlations that make electrons heavier are left out.", "These are the figures of the magnetic order that is given, and can change much with that order.", "The remaining notes are on the crystal's structure and ground state.", "A non-collinear magnetic order, of which none was calculated, may be lower.", "r²SCAN can give a metal moments that are too large, or that the real one lacks, and can choose the wrong order."], "caution": "The crystal's structure or ground state is in some doubt; see the notes after the results.", "values": {"plasma_frequency_eV": 3.13, "rms_fermi_velocity_1e5_m_per_s": 3.47, "resistivity_times_mean_free_path_1e-16_ohm_m2": 18.3, "lowest_plasma_frequency_eV": 2.95, "highest_plasma_frequency_eV": 3.22, "resistivity_times_mean_free_path_along_best_axis_1e-16_ohm_m2": 16.9, "resistivity_times_mean_free_path_along_worst_axis_1e-16_ohm_m2": 21.9}, "structure": {"cell": {"a": 2.822, "c": 6.952}, "sites": [["V", "1a", 0, 0, 0], ["Rh", "1b", 0.5, 0.5, 0.2312], ["Pd", "1b", 0.5, 0.5, 0.7323], ["Zn", "1a", 0, 0, 0.4803]], "relaxed_in": "r²SCAN", "starting_structure": "a calculated one from the Alexandria database"}, "ground_state": {"method": "r²SCAN", "program": "dft", "energy_above_hull_meV_per_atom": 70, "magnetic_order": "antiferromagnetic"}, "notes_on_the_results": {"notes": ["The plasma frequency is 3.22 eV in the ab plane and 2.95 along c, with a root mean square of 3.13. On their own k-mesh, these sums have 0.43 states per eV and atom at the Fermi level.", "The resistivity times λ is 16.9 × 10⁻¹⁶ Ω m² in the ab plane and 21.9 along c, with a harmonic mean of 18.3.", "The remaining notes are on the crystal's structure and ground state.", "In its magnetic order, a distortion shifts atoms by up to 0.06 Å, which is averaged out in the structure that is given."]}, "run_times": {"this_property": ["r²SCAN single point with band energies, 10 runs (16 atoms, 1,152 k-points, spin-polarised): from 1.7 min (bands at 69 k-points) to 3.2 min (bands at 320 k-points) on 16 vCPUs (AMD EPYC), summing to 26 min.", "BoltzTraP2, band interpolation and Boltzmann transport, 4 runs (16 atoms, 26 bands): from 5 s (69 irreducible k-points) to 14 s (1,105 irreducible k-points) on 4 vCPUs (AMD EPYC), summing to 29 s.", "Together these used 6.9 vCPU-hours."]}}